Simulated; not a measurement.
{"formula": "Ag3TaS4", "space_group": "P-43m", "property": "self-trapping of a carrier as a small polaron", "of": {"carrier": "electron"}, "method": {"name": "r²SCAN+rVV10 supercell at one k-point, searched from several distortions in PBEsol, with the carrier's self-interaction avoided by taking its energy from an orbital of the distorted, neutral cell and its forces from a run with a twentieth of it", "program": "VASP 6.6.1, with our DFT code for the permittivities", "known_error": "In 34 cases in oxides and halides, of which only three were free holes, it agreed with measurement on whether a carrier traps itself."}, "notes": ["A starting distortion around a single atom was calculated for Ta and Ag, and for no other element.", "The values leave out spin–orbit coupling.", "The remaining notes are on the crystal's structure and ground state.", "r²SCAN+rVV10 puts Cu's and Ag's filled d levels too high, so such a compound's gap is typically 0.6 to 1.1 eV too narrow, and can close."], "values": {"trapping_energy_eV": 0.0}, "structure": {"cell": {"a": 6.015}, "sites": [["Ag", "3c", 0, 0.5, 0.5], ["Ta", "1b", 0.5, 0.5, 0.5], ["S", "4e", 0.2762, 0.2762, 0.2762]], "relaxed_in": "r²SCAN+rVV10", "starting_structure": "a calculated one, made by putting other elements into a structure from the Materials Project or the Crystallography Open Database and relaxing it with the learned potential PET-OMat"}, "ground_state": {"method": "r²SCAN+rVV10", "program": "our DFT code", "energy_above_hull_meV_per_atom": 34, "magnetic_order": "none"}, "notes_on_the_results": {"notes": ["The supercell has 48 atoms, and its images lie 10.4 Å apart. In that cell, at one mean-value k-point, away from Γ, VASP relaxed two starting distortions with PBEsol, in which none bound the electron, and then the likeliest of them with r²SCAN+rVV10. In r²SCAN+rVV10, at that k-point, the undistorted cell's lowest empty orbital is 58% on Ta, 26% on Ag and 17% on S, counting only what lies within spheres about the atoms, which would miss much of it if it is s-like.", "No self-trapped electron was found. From the likeliest starting structure it spread too far to count as localised in both functionals, even when the forces that it exerts on the atoms were artificially increased. So the trapping energy is given as 0. A large polaron, wider than the cell, isn't ruled out."]}, "run_times": {"this_property": ["Our DFT code, r²SCAN single point, 2 runs (8 atoms): 7 s (54 k-points) and 8 s (256 k-points) on 4 vCPUs (AMD EPYC).", "Our DFT code, r²SCAN single point with band energies, 3 runs (8 atoms, 54 k-points): from 7 s (bands at 6 k-points) to 11 s (bands at 4 k-points) on 4 vCPUs, summing to 26 s.", "Our DFT code, r²SCAN DFPT Γ-point phonons, permittivity and Born charges with their ground state (8 atoms, 5×5×5 k-mesh, further k-points of its own for the field's response): 24 s on 16 vCPUs (AMD EPYC).", "pydefect, finite-size charge corrections, 2 runs: 2 to 3 s each on 4 vCPUs (AMD EPYC)."]}}